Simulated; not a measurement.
{"capacitor": "A film of tetragonal (P4mm) BaTiO₃ (001), 17 cation planes thick, ending in BaO, at the polar bulk's lattice, between Ag(001) electrodes", "model": "It's a periodic stack at 0 K, which starts as one domain with abrupt, coherent interfaces, though the search may move their outermost anions. One slab of the electrode joins the film's top to the next image's bottom, which shorts the capacitor. The cell's area is 15.7 Å², each plane has 1 of the film's cations, and the electrodes are strained onto it. All but three planes at each face of the film move sideways as one, so in its middle the octahedra can't tilt, nor the film polarise in its plane. Each electrode is centred on the fourfold axis of a simple perovskite's cell, and the stack is held to whatever symmetry it has.", "method": "Plane-wave PAW DFT in VASP 6.6.1 at 520 eV, with 6 irreducible k-points, Gaussian smearing of 0.15 eV and no spin. For each face the learned potential PET-MAD proposed structures, from the registries that keep a simple perovskite's fourfold axis, at one orientation of the electrode. Where it found several low ones, they were ranked by three DFT steps each, in a film of 9 cation planes whose middle was held as in the bulk. The whole stack's atoms and its third cell vector were then relaxed in r²SCAN+rVV10, with PET-MAD proposing the steps. Every other method is a single point on that structure. A barrier is the distance from the Fermi level to the film's band edge, extrapolated to its outermost cations along the straight line of the electrostatic potential at its middle's atoms, whose slope is the field. In a polar (001) fluorite that line is fitted with a tail from each face, which falls to 31% a plane, so its field is the one that the middle would have without the faces' distortions. r²SCAN+rVV10's edges are those of a crystal that repeats the film's middle, on a Γ-centred mesh and without spin–orbit coupling. Each other method's edges are those, moved by its difference from r²SCAN+rVV10 in the bulk. r²SCAN+rVV10, PBEsol, LDA and RPBE, whose gaps are too small, are each self-consistent in the whole stack, as is TASK, whose gap is wider. The values with HSE06's edges keep r²SCAN+rVV10's potential and Fermi level in the stack. The polarisation is the Berry phase of the crystal that repeats the middle, and the displacement field adds the electrons' response to the film's field, by PBEsol's optical permittivity. A layer's offset is null where it lacks a fifth or more of the bulk's anions. A contact is a pair within 1.2 times the sum of its covalent radii, and isn't a bond where anions lie between two metals.", "known_errors": "These ideal interfaces miss our marks against measured ones, which are rough, oxidised and full of defects. Our 52 barriers with HSE06's edges are a mean of 0.6 eV (28%) off, counting three that we couldn't calculate as wholly wrong, and their changes between electrodes 0.47 eV (94%), with 71% of signs right. In GaN the Fermi level always came out too near the valence band, by up to 1.2 eV. In our own tests, HSE06 in the whole stack differed from its edges alone by a mean of 0.15 eV, and by up to 0.7 (25%). An electrode twice as thick moved two stacks' barriers by up to 0.07 eV (3%), and Quantum ESPRESSO matched VASP's PBEsol barriers to a mean of 0.01 eV (under 1%). The barriers' changes on switching also miss our mark. Eight are a mean of 0.7 eV (130%) from measured ones, which is worse than guessing no change. SrRuO₃'s screening length on BaTiO₃ is 2.1 and 3.4 times two measured ones. An electrode twice as thick moved two stacks' changes by 0.05 eV (14 and 10%). Faces of nearly the same energy can have very different barriers, and the search can miss a lower one. Between HfO₂, Hf₀.₅Zr₀.₅O₂ and ZrO₂ on one electrode, beyond the usual shift between those films, 30% of the barriers differed by over 0.25 eV (14% of their mean), and the worst by 2.5 eV, which can reverse the change on switching. So such a difference may come from the face that was found, and not from the film or electrode.", "numerical_checks": "The relaxation took 7 DFT points, and left a largest force of 0.022 eV/Å. A single point with spin ended with no moment over 0.05 µB. A finer k-mesh moves PBEsol's barriers by up to 0.106 eV (5.8% of its gap), and the voltage across the film from -0.692 to -0.683 V (by 1%).", "doubts": ["Some of these results are doubtful; see the notes after them."], "the_film's_bulk": {"lattice": "stress-free", "atoms_in_its_cell": 5, "that_cell's_r²SCAN+rVV10_edges_A": [3.965, 3.965, 4.061], "angles_deg": [90.0, 90.0, 90.0], "gaps_eV": {"r²SCAN+rVV10": 2.23, "PBEsol": 1.83, "LDA": 1.78, "RPBE": 1.91, "TASK": 2.62, "HSE06": 3.33}, "the_polar_phase's_r²SCAN+rVV10_polarisation_across_the_film_uC_per_cm2": 34.4, "its_PBEsol_optical_permittivity": 5.65}, "the_electrodes": {"crystal": "fcc Ag", "face": "Ag(001)", "r²SCAN+rVV10_bulk_a_b_c_A": [4.084, 4.084, 4.084], "principal_strains_to_fit_the_film_percent": [-2.9, -2.9], "atomic_planes": 5, "atoms_in_its_first_plane": {"Ag": 2}}, "on_switching": {"about": "The downward state is the upward one inverted. Each electrode keeps one registry in both polarities, but its bonding can change. The effective screening length is ε₀ times the barrier's change over the displacement field's, and is negative where that bonding outweighs the imperfect screening.", "either_electrode": {"electron_barrier_with_the_polarisation_pointing_away_less_towards_it_eV": {"r²SCAN+rVV10": 0.76, "PBEsol": 0.69, "LDA": 0.72, "RPBE": 0.75, "TASK": 0.9, "the_methods_agree_in_sign": "yes", "PBEsol_on_a_finer_k-mesh": 0.68}, "r²SCAN+rVV10_effective_screening_length_A": 0.154}}, "polarised_upwards": {"outcome": "It stays polar, with 67% of the bulk's polarisation across its middle.", "between_the_outermost_cation_planes_A": 32.07, "barriers_at_the_bottom_and_top_eV": {"HSE06's edges on r²SCAN+rVV10's line-up": {"for_electrons": [1.64, 0.88], "for_holes": [1.67, 2.43]}, "r²SCAN+rVV10": {"for_electrons": [1.25, 0.49], "for_holes": [0.96, 1.72]}, "PBEsol": {"for_electrons": [1.08, 0.39], "for_holes": [0.72, 1.41]}, "LDA": {"for_electrons": [1.04, 0.32], "for_holes": [0.72, 1.44]}, "RPBE": {"for_electrons": [1.13, 0.38], "for_holes": [0.75, 1.51]}, "TASK": {"for_electrons": [1.48, 0.57], "for_holes": [1.13, 2.03]}, "PBEsol_on_a_finer_k-mesh": {"for_electrons": [1.18, 0.5], "for_holes": [0.62, 1.31]}}, "upward_field_in_the_film_MV_per_cm": {"r²SCAN+rVV10": -2.4, "PBEsol": -2.2, "LDA": -2.3, "RPBE": -2.4, "TASK": -2.8}, "r²SCAN+rVV10_in_the_middle": {"upward_polarisation_of_its_structure_at_no_field_uC_per_cm2": 23.2, "upward_displacement_field_uC_per_cm2": 22.0, "strain_across_the_film_percent": -0.9}, "r²SCAN+rVV10_cation_planes_from_the_bottom": {"height_A": [0.0, 1.9, 3.92, 5.96, 7.92, 9.99, 11.94, 14.01, 15.97, 18.04, 20.0, 22.07, 24.02, 26.09, 28.04, 30.16, 32.07], "cations'_offset_above_their_layer's_anions_A": [0.17, 0.05, 0.1, 0.09, 0.08, 0.09, 0.07, 0.09, 0.07, 0.09, 0.07, 0.09, 0.07, 0.09, 0.07, 0.09, 0.08], "that_offset_in_the_bulk_A": [0.13, 0.14, 0.13, 0.14, 0.13, 0.14, 0.13, 0.14, 0.13, 0.14, 0.13, 0.14, 0.13, 0.14, 0.13, 0.14, 0.13], "states_at_the_Fermi_level_per_eV_and_cation": [0.027, 0.0052, 0.00014, 0.00028, 3.6e-06, 2.7e-05, 1.4e-07, 2.6e-06, 1.3e-08, 2.3e-06, 3.8e-08, 2.8e-05, 1.9e-06, 0.00036, 8.1e-05, 0.0068, 0.011], "cations'_mean_Bader_charge_e": [1.5, 2.29, 1.56, 2.3, 1.56, 2.3, 1.56, 2.3, 1.56, 2.3, 1.56, 2.3, 1.56, 2.3, 1.56, 2.28, 1.53]}, "r²SCAN+rVV10_interfaces": {"bottom": {"outermost_cations_to_the_electrode's_first_plane_A": 2.81, "that_plane's_buckling_A": 0.58, "outermost_non-metals'_heights_beyond_those_cations_A": {"O": [0.17]}, "contacts_from_the_film_to_the_electrode": [{"pair": "O–Ag", "per_nm2": 6.4, "shortest_and_mean_A": [2.35, 2.35]}, {"pair": "Ba–Ag", "per_nm2": 31.8, "shortest_and_mean_A": [3.1, 3.64]}], "Bader_charge_of_the_electrode's_nearer_half_e_per_nm2": 0.37, "outermost_non-metals'_mean_Bader_charges_e": {"O": -1.3}, "search": "PET-MAD relaxed 4 structures, and DFT tried 2. In J/m² over the chosen one, as the mean of both polarities, they had 0.00, 0.22 in r²SCAN+rVV10, roughly, and 0.00, 0.07 on PET-MAD."}, "top": {"outermost_cations_to_the_electrode's_first_plane_A": 3.25, "that_plane's_buckling_A": 0.16, "outermost_non-metals'_heights_beyond_those_cations_A": {"O": [-0.08]}, "contacts_from_the_film_to_the_electrode": [{"pair": "Ba–Ag", "per_nm2": 31.8, "shortest_and_mean_A": [3.33, 4.05]}], "Bader_charge_of_the_electrode's_nearer_half_e_per_nm2": -0.99, "outermost_non-metals'_mean_Bader_charges_e": {"O": -1.26}, "search": "PET-MAD relaxed 4 structures, and DFT tried 2. In J/m² over the chosen one, as the mean of both polarities, they had 0.00, 0.22 in r²SCAN+rVV10, roughly, and 0.00, 0.07 on PET-MAD."}}, "r²SCAN+rVV10_structure": {"formula": "Ba9O25Ti8Ag10", "cell_A": [[3.965, 0.0, 0.0], [0.0, 3.965, 0.0], [0.0, 0.0, 46.602]], "atoms_x_y_z_A": "Ag 1.98 0.00 -5.00; Ag 3.97 1.98 -5.00; Ag 3.97 0.00 -3.10; Ag 1.98 1.98 -2.52; O 1.98 1.98 -0.17; Ba 3.97 3.97 0.00; O 1.98 3.97 1.85; O 3.97 1.98 1.85; Ti 1.98 1.98 1.90; O 1.98 1.98 3.82; Ba 3.97 3.97 3.92; O 1.98 0.00 5.87; O 0.00 1.98 5.87; Ti 1.98 1.98 5.96; O 1.98 1.98 7.84; Ba 3.97 0.00 7.92; O 1.98 0.00 9.90; O 0.00 1.98 9.90; Ti 1.98 1.98 9.99; O 1.98 1.98 11.87; Ba 0.00 0.00 11.94; O 1.98 0.00 13.92; O 3.97 1.98 13.92; Ti 1.98 1.98 14.01; O 1.98 1.98 15.90; Ba 0.00 3.97 15.97; O 1.98 0.00 17.95; O 0.00 1.98 17.95; Ti 1.98 1.98 18.04; O 1.98 1.98 19.92; Ba 0.00 0.00 20.00; O 1.98 0.00 21.97; O 0.00 1.98 21.97; Ti 1.98 1.98 22.07; O 1.98 1.98 23.95; Ba 0.00 0.00 24.02; O 1.98 0.00 26.00; O 0.00 1.98 26.00; Ti 1.98 1.98 26.09; O 1.98 1.98 27.97; Ba 0.00 0.00 28.04; O 1.98 0.00 30.07; O 3.97 1.98 30.07; Ti 1.98 1.98 30.16; O 1.98 1.98 31.99; Ba 0.00 3.97 32.07; Ag 1.98 1.98 35.23; Ag 0.00 0.00 35.40; Ag 1.98 0.00 37.40; Ag 0.00 1.98 37.40; Ag 1.98 1.98 39.50; Ag 3.97 0.00 39.50"}}, "notes_on_the_results": {"doubts": ["In this stack, a finer k-mesh moves PBEsol's barriers by up to 0.106 eV (5.8% of its gap), and the voltage across the film from -0.692 to -0.683 V (by 1%)."]}, "run_times": ["r²SCAN+rVV10 relaxation of the film's bulk crystal in VASP (5 atoms): 494 s on 32 vCPUs (AMD EPYC).", "r²SCAN+rVV10, PBEsol, LDA, RPBE, TASK band edges of the film's bulk crystal in VASP (5 atoms): 51 s on 32 vCPUs (AMD EPYC).", "HSE06 band edges of the film's bulk crystal in VASP (5 atoms): 881 s on 32 vCPUs (AMD EPYC).", "r²SCAN+rVV10 Berry phases and PBEsol optical permittivity of the film's bulk crystal in VASP (5 atoms): 1,003 s on 32 vCPUs (AMD EPYC).", "r²SCAN+rVV10 relaxation of an electrode's bulk crystal in VASP (4 atoms): 285 s on 16 vCPUs (AMD EPYC).", "search for an interface's structure with the learned potential PET-MAD, 2 runs (27 atoms): 22 to 23 s each on 8 vCPUs (AMD EPYC).", "first relaxation of a capacitor with the learned potential PET-MAD, 3 runs (32 to 52 atoms): 10 to 12 s each on 8 vCPUs (AMD EPYC, Intel Xeon).", "r²SCAN+rVV10 relaxation of a capacitor in VASP, with steps from PET-MAD, 3 runs (32 to 52 atoms): 431 to 1,721 s each on 32 vCPUs (AMD EPYC).", "r²SCAN+rVV10 single point of a capacitor in VASP, with Bader charges by critic2 (52 atoms): 344 s on 32 vCPUs (Intel Xeon).", "PBEsol, LDA, RPBE single points of a capacitor in VASP (52 atoms): 204 s on 32 vCPUs (AMD EPYC).", "PBEsol single point of a capacitor in VASP (52 atoms): 347 s on 32 vCPUs (AMD EPYC).", "r²SCAN+rVV10 single point of a capacitor with spin in VASP (52 atoms): 764 s on 32 vCPUs (Intel Xeon).", "TASK single point of a capacitor in VASP (52 atoms): 271 s on 32 vCPUs (AMD EPYC).", "r²SCAN+rVV10 band edges and Berry phase of a crystal that repeats the film's middle in VASP (5 atoms): 130 s on 32 vCPUs (AMD EPYC)."]}